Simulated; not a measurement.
{"formula": "Ba4Mn3PuO12", "space_group": "C2/m", "property": "relaxed structure and formation energy", "method": {"name": "r²SCAN+U (U = 1.7 eV on Mn)", "program": "dft", "known_error": "On oxides and halides with a U in our tests, it missed measured formation enthalpies by 0.03 eV per atom and volumes by 1% on average."}, "notes": ["A learned potential took the relaxation's first steps, and DFT finished it. No distortion of lower symmetry was looked for, except any that an order of spins or orbitals brings, so the crystal may be unstable against one.", "The values with spin–orbit coupling rest on a further run, with no atom moved and the spins started along c. All the others leave it out. With Pa to Cm we haven't tested the coupling's effect on the formation energy against measurement, and it can differ much between functionals and between programs.", "The hull is built from a list of measured and predicted phases of these elements, in the same method. Most of those were relaxed by a learned potential and then loosely by DFT, which in a few left the potential's cell as it was.", "The energies of the metals with a U, and of O₂, F₂ and Cl₂, each have a shift that is fitted to measured formation enthalpies.", "The density takes Pu's mass number as 244.", "A label such as Ba1 counts that element's sites, in the structure's order.", "The formation energy is relative to bcc Ba, Mn's fitted energy, distorted δ-Pu (not its usual form, antiferromagnetic in r²SCAN, unlike the real metal) and O₂'s fitted energy.", "A partly filled 5f shell has several states in r²SCAN, and a calculation can end in one that is up to 0.1 eV per atom above the lowest, with another gap and another ranking of the magnetic orders. An order of the 5f electrons can distort a crystal far more here than it really does: in our tests it strained a cubic one by 3.5%.", "The moments on plutonium are the spins alone, without the orbital moment, which opposes the spin and is usually as large or larger. The real moments on plutonium, and their order, may be quite different, or they may vanish.", "Plutonium has no stable isotope, so this crystal is radioactive.", "Its gap is called direct or indirect in the zone of the magnetic cell, which is twice as large as the crystal's primitive cell and folds its bands. r²SCAN puts the filled 5f levels of plutonium too high and the empty ones too low, so the real gap may be much wider than r²SCAN's, as it was by 1.5 to 2 eV in our tests of three dioxides.", "With spin–orbit coupling a gap in r²SCAN+U is usually too narrow, so it needn't be nearer the real one than the gap without.", "r²SCAN+U can choose the wrong magnetic order, or give one to a crystal that really has none."], "caution": "Some of these results are doubtful; see the notes after them.", "structure": {"cell": {"a": 10.071, "b": 5.808, "c": 10.164, "beta": 110.05}, "sites": [["Ba", "4i", 0.2222, 0, 0.6549], ["Ba", "4i", 0.3678, 0, 0.1051], ["Mn", "2a", 0, 0, 0], ["Mn", "4i", 0.0832, 0, 0.2623], ["Pu", "2d", 0, 0.5, 0.5], ["O", "4i", 0.107, 0, 0.8781], ["O", "4i", 0.2718, 0, 0.379], ["O", "8j", 0.0318, 0.238, 0.3613], ["O", "8j", 0.1148, 0.2193, 0.1285]], "relaxed_in": "r²SCAN+U (U = 1.7 eV on Mn)", "before_relaxation": {"source": "a guess, made by putting other elements into another crystal's structure, and relaxing or resizing it with learned potentials", "space_group": "R-3m", "cell": {"a": 5.79, "c": 28.606}, "sites": [["Ba", "6c", 0, 0, 0.2182], ["Ba", "6c", 0, 0, 0.369], ["Mn", "3a", 0, 0, 0], ["Mn", "6c", 0, 0, 0.0875], ["Pu", "3b", 0, 0, 0.5], ["O", "18h", 0.1468, 0.8532, 0.9579], ["O", "18h", 0.157, 0.843, 0.1223]]}}, "values": {"formation_energy_eV_per_atom": -2.785, "energy_above_hull_meV_per_atom": 0, "band_gap_eV": 1.15, "gap_is_direct": true, "least_direct_gap_eV": 1.15, "density_g_per_cm3": 6.84, "volume_Å3_per_atom": 13.96, "magnetic_order": "antiferromagnetic", "kind_of_order_is_decided_in_this_method": true, "net_moment_μB_per_formula_unit": 0.0, "formation_energy_with_spin_orbit_eV_per_atom": -2.795, "band_gap_with_spin_orbit_eV": 1.01, "dimensions_of_bonding": 3, "is_polar": false, "nearest_neighbours_Å": {"Mn–O": 1.86, "Pu–O": 2.17, "Ba–O": 2.78}, "neighbours": {"Ba1 and Ba2": "12 O at 2.78 to 3.25 Å", "Mn1 and Mn2": "6 O at 1.86 to 1.97 Å [MnO₆ octahedron, angles 81 to 96°]", "Pu": "6 O (4 at 2.17 and 2 at 2.20 Å) [PuO₆ octahedron]", "O1 and O4": "2 Mn at 1.90 to 1.97 Å (81° apart) and 4 Ba at 2.78 to 2.93 Å", "O2 and O3": "1 Mn at 1.86 to 1.88 Å, 1 Pu at 2.17 to 2.20 Å and 4 Ba at 2.86 to 3.25 Å"}, "shortest_distances_of_other_pairs_Å": {"Mn–Mn": 2.51, "Ba–Mn": 3.44, "Ba–Pu": 3.65, "Ba–Ba": 3.89}, "lowest_mixture_of_other_formulas": [{"formula": "Ba6Mn5O16", "space_group": "Cmce", "share_of_atoms": 0.675, "formation_energy_eV_per_atom": -2.586, "structure_is_from": "the Materials Project"}, {"formula": "Ba2MnPuO6", "space_group": "I4/mmm", "share_of_atoms": 0.25, "formation_energy_eV_per_atom": -2.994, "structure_is_from": "the Materials Project"}, {"formula": "PuO2", "space_group": "Fm-3m", "share_of_atoms": 0.075, "formation_energy_eV_per_atom": -3.679, "structure_is_from": "the Materials Project"}], "energy_above_that_mixture_meV_per_atom": -15}, "notes_on_the_results": {"notes": ["The crystal's relaxation began in space group R-3m with 20 atoms in the primitive cell, and didn't keep that symmetry.", "Through its 12 O, Ba1 shares faces with 7 Ba, 4 Mn and 3 Pu, and corners with 9 Ba and 3 Mn. Through its 12 O, Ba2 shares faces with 7 Ba, 6 Mn and 1 Pu, and corners with 9 Ba and 3 Mn. Through its 6 O, Mn1 shares faces with 6 Ba and 2 Mn, and corners with 6 Ba. Through its 6 O, Mn2 shares faces with 7 Ba and 1 Mn, and corners with 3 Ba and 3 Pu. Through its 6 O, Pu shares faces with 8 Ba, and corners with 6 Mn.", "No other structure of this formula was found to lie lower.", "Occupations of the d shells' natural orbitals, out of 1 for each spin, with U = 1.7 eV on Mn: Mn1, majority 0.99 × 3, 0.49 × 2 and minority 0.34 × 2, 0.14 × 3; Mn2, majority 0.99 × 3, 0.53, 0.50 and minority 0.32, 0.31, 0.14 × 2, 0.12.", "Its band edges weren't searched for again with spin–orbit coupling, so its gap with that may be too wide."]}, "run_times": {"relaxation_and_ground_state": ["The learned potential PET-OMat, first guess at the structure, which DFT may not use (20 atoms): 9 s on 4 vCPUs (Intel Xeon).", "r²SCAN+U single point, 15 runs (spin-polarised): from 17 s (20 atoms, 25 k-points, light settings) to 4.4 min (20 atoms, 32 k-points) on 4 vCPUs (Intel Xeon), summing to 24 min.", "r²SCAN+U single point, 9 runs (spin-polarised): from 40 s (40 atoms, 18 k-points, light settings) to 3.1 min (40 atoms, 80 k-points) on 16 vCPUs, summing to 9.8 min.", "r²SCAN+U search for the lowest filling of the orbitals (20 atoms, 16 k-points, spin-polarised, light settings): 2.7 min on 4 vCPUs (Intel Xeon).", "r²SCAN+U relaxation, 3 runs (spin-polarised): from 1.9 min (20 atoms, 64 k-points, 9 steps) to 14 min (40 atoms, 16 k-points, 15 steps) on 16 vCPUs (Intel Xeon), summing to 28 min.", "r²SCAN+U single point with band energies, 3 runs (40 atoms, spin-polarised): from 60 s (12 k-points, bands at 11 k-points) to 5.4 min (80 k-points, bands at 56 k-points) on 16 vCPUs, summing to 11 min.", "r²SCAN+U+SOC single point with band energies (40 atoms, 12 k-points, bands at 11 k-points): 8.9 min on 16 vCPUs (Intel Xeon).", "Together these used 17 vCPU-hours."]}}